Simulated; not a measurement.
{"formula": "NaMgBeF5", "space_group": "C2/c", "property": "refractive index and optical absorption", "method": {"name": "r²SCAN by independent particles, moved to HSE06's gap, without excitons, local fields, phonons or spin–orbit coupling", "program": "dft", "known_error": "In our tests on 54 crystals with direct gaps over 1.2 eV, it missed the refractive index measured below the gap by 3% on average, while Abbe numbers were about a quarter too high, and absorption near the edge was often only half the measured."}, "notes": ["The onsets rest on HSE06's gap, which is too narrow in such halides, and leave out excitons, which lower a real edge and so take back part of that error. In our tests on five, that gap lay from 1.5 eV under the measured edge of absorption to 0.3 above it.", "The remaining notes are on the crystal's structure and ground state.", "The gap of a halide in r²SCAN is typically 25 to 35% too narrow, by our tests."], "structure": {"cell": {"a": 6.472, "b": 8.521, "c": 7.062, "beta": 113.82}, "sites": [["Na", "4e", 0, 0.3369, 0.25], ["Mg", "4a", 0, 0, 0], ["Be", "4e", 0, 0.6819, 0.25], ["F", "4e", 0, 0.0818, 0.25], ["F", "8f", 0.1058, 0.2121, 0.6325], ["F", "8f", 0.1772, 0.4295, 0.9081]], "relaxed_in": "r²SCAN", "starting_structure": "a calculated one from the Alexandria database"}, "values": {"refractive_index_at_long_wavelengths": 1.34, "electronic_permittivity": 1.8, "refractive_index_at_589_nm": 1.35, "birefringence_at_long_wavelengths": 0.004, "birefringence_at_589_nm": 0.004, "abbe_number": 130, "onset_of_direct_absorption_at_1_per_μm_eV": 9.67, "onset_above_band_gap_eV": 0.15, "onset_of_direct_absorption_at_10_per_μm_eV": 10.41, "direct_absorption_at_589_nm_per_μm": 0, "efficiency_of_an_ideal_solar_cell_0.5_μm_thick_by_direct_absorption_percent": 0.0}, "ground_state": {"method": "r²SCAN", "program": "dft", "energy_above_hull_meV_per_atom": 0, "magnetic_order": "none"}, "notes_on_the_results": {"notes": ["Every transition is moved up by 1.41 eV, which makes the least direct gap 9.54 eV, as in HSE06. That is also its band gap, to within 0.02 eV.", "The transition across r²SCAN's least direct gap, at Γ, is forbidden or nearly so: its Kane energy 2|p|²/m is under 0.01 eV. The first transition at that point whose mean Kane energy is 1 eV or more lies 0.08 eV higher.", "Some polarisation reaches 1 per μm at 9.63 eV, and at 9.99 eV all of them do, a spread of 0.36 eV. The first polarisation lies nearly perpendicular to the bc plane and the last at 12° from c, 86° apart."]}, "run_times": {"this_property": ["HSE06 single point with band energies (16 atoms, 30 k-points, bands at 5 k-points): 12 s on 16 vCPUs (AMD EPYC).", "r²SCAN single point with independent-particle optics (16 atoms, 100 k-points, 50-point k-mesh for the optics, 106 bands, k·p interpolation between the k-points): 57 s on 4 vCPUs (Intel Xeon).", "r²SCAN single point with independent-particle optics (16 atoms, 100 k-points, 1 k-point for the optics, 35 empty bands): 13 s on 4 vCPUs (AMD EPYC).", "Together these used 7.9 vCPU-minutes."]}}